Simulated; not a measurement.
{"formula": "Zr3C2S", "space_group": "P6_3/mmc", "property": "electric field gradients and quadrupole couplings", "method": {"name": "r²SCAN", "program": "dft", "known_error": "In our tests on 74 crystals, 83 quadrupole couplings of various elements lay typically 10% from the measured ones, and within 25% four times in five, though small ones can be far off."}, "notes": ["The gradients are for atoms at rest. Vzz is the tensor's principal value of largest size. A coupling is the size of eQVzz/h, for the isotope's tabulated quadrupole moment Q (Stone, IAEA, INDC(NDS)-0833, 2021). A site's number counts its element's sites in the structure's order."], "caution": "Some of these results are doubtful; see the notes after them.", "structure": {"cell": {"a": 3.41, "c": 17.556}, "sites": [["Zr", "2a", 0, 0, 0], ["Zr", "4f", "1/3", "2/3", 0.1444], ["C", "4f", "1/3", "2/3", 0.5795], ["S", "2b", 0, 0, 0.25]], "relaxed_in": "r²SCAN", "starting_structure": "a calculated one from the Open Quantum Materials Database"}, "values": {"sites": {"Zr1": {"Vzz_1e21_V_per_m2": 0.23, "asymmetry": 0.0, "isotope": "91Zr", "quadrupole_coupling_size_MHz": 0.989, "highest_NQR_line_MHz": 0.297}, "Zr2": {"Vzz_1e21_V_per_m2": 2.36, "asymmetry": 0.0, "isotope": "91Zr", "quadrupole_coupling_size_MHz": 10.0, "highest_NQR_line_MHz": 3.01}, "C": {"Vzz_1e21_V_per_m2": 0.68, "asymmetry": 0.0}, "S": {"Vzz_1e21_V_per_m2": 2.61, "asymmetry": 0.0, "Vzz_axis": "along c", "isotope": "33S", "quadrupole_coupling_size_MHz": 4.38, "highest_NQR_line_MHz": 2.19}}}, "ground_state": {"method": "r²SCAN", "program": "dft", "energy_above_hull_meV_per_atom": 0, "magnetic_order": "none"}, "notes_on_the_results": {"notes": ["By Löwdin's projections, S's p orbital along the axis of Vzz holds 1.54 electrons, and the two across it 1.59 each on average. These counts move charge from anions to cations, so they compare only between sites with like neighbours, and to about 0.03 electron. In our tests an imbalance of under 0.2 electron followed the gradient poorly.", "At Zr1, Zr2 and C, a coarser mesh of k-points may change the gradient by up to a quarter, or by 0.04 × 10²¹ V/m² where it is small."]}, "run_times": {"this_property": ["r²SCAN single point with electric field gradients (12 atoms, 1,444 k-points): 8 s on 16 vCPUs (AMD EPYC).", "r²SCAN single point with electric field gradients (12 atoms, 675 k-points): 10 s on 4 vCPUs (AMD EPYC).", "r²SCAN single point (12 atoms, 675 k-points): 16 s on 4 vCPUs (AMD EPYC).", "Together these used 3.9 vCPU-minutes."]}}